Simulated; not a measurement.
{"formula": "CaSnSiO5", "space_group": "C2/c", "property": "formation and cohesive energy", "units": {"formation energy": "eV per atom", "cohesive energy": "eV per atom"}, "notes": ["The measured volume is a single paper's, mostly at room temperature, and other papers' can differ from it by 1 or 2%.", "These energies are for 0 K, without zero-point motion, and without spin–orbit coupling unless their method names it.", "The starting structure is a measured one from the Crystallography Open Database, with 16 atoms in the primitive cell.", "A method without structure_from relaxed the crystal itself. Its time sums all of its runs on this crystal, with any search of magnetic orders. A method with structure_from starts from that ground state, whose runs its time leaves out, and so does one with relaxed_again_from, which then relaxes the crystal by its own method. Runs on elements and free atoms, which many crystals share, are mostly left out too. Machines differ, so like runs' times can differ severalfold. K-points are counted before symmetry."], "calculated": {"the local density approximation": [{"method": "LDA", "program": "our DFT code", "notes": ["Its PAW files were made for PBE, and in tests two programs' LDA formation energies typically differed by 0.01 eV per atom, and by 0.02 in oxides."], "values": {"formation energy": -2.851}, "volume_above_measured_percent": -2.6, "vCPU_hours": 0.049, "longest_run": "Our DFT code, LDA single point with band energies (16 atoms, 48 k-points, bands at 105 k-points): 12 s on 4 vCPUs (AMD EPYC)"}], "GGAs": [{"method": "BLYP", "program": "our DFT code", "values": {"formation energy": -2.526}, "volume_above_measured_percent": 7.3, "vCPU_hours": 0.058, "longest_run": "Our DFT code, BLYP relaxation (16 atoms, 48 k-points, 7 steps): 9 s on 4 vCPUs (AMD EPYC)"}, {"method": "PBE", "program": "our DFT code", "values": {"formation energy": -2.482}, "volume_above_measured_percent": 4.3, "vCPU_hours": 0.064, "longest_run": "Our DFT code, PBE single point (16 atoms, 245 k-points): 11 s on 4 vCPUs (AMD EPYC)"}, {"method": "PBEsol", "program": "our DFT code", "values": {"formation energy": -2.582}, "volume_above_measured_percent": 0.7, "vCPU_hours": 0.049, "longest_run": "Our DFT code, PBEsol single point (16 atoms, 245 k-points): 12 s on 4 vCPUs (AMD EPYC)"}, {"method": "revPBE", "program": "our DFT code", "values": {"formation energy": -2.326}, "volume_above_measured_percent": 6.9, "vCPU_hours": 0.082, "longest_run": "Our DFT code, revPBE single point (16 atoms, 192 k-points): 11 s on 4 vCPUs (AMD EPYC)"}, {"method": "RPBE", "program": "our DFT code", "values": {"formation energy": -2.312}, "volume_above_measured_percent": 7.7, "vCPU_hours": 0.059, "longest_run": "Our DFT code, RPBE relaxation (16 atoms, 48 k-points, 7 steps): 10 s on 4 vCPUs (AMD EPYC)"}], "GGAs with dispersion forces": [{"method": "BEEF-vdW", "program": "VASP 6.6.1", "values": {"formation energy": -2.522}, "volume_above_measured_percent": 4.8}, {"method": "optB86b-vdW", "program": "VASP 6.6.1", "values": {"formation energy": -2.668}, "volume_above_measured_percent": 1.4}, {"method": "optB88-vdW", "program": "VASP 6.6.1", "values": {"formation energy": -2.725}, "volume_above_measured_percent": 2.1}, {"method": "PBE+D3", "program": "our DFT code", "values": {"formation energy": -2.575}, "volume_above_measured_percent": 1.7, "vCPU_hours": 0.053, "longest_run": "Our DFT code, PBE+D3 single point with band energies (16 atoms, 48 k-points, bands at 108 k-points): 13 s on 4 vCPUs (AMD EPYC)"}, {"method": "rev-vdW-DF2", "program": "VASP 6.6.1", "values": {"formation energy": -2.652}, "volume_above_measured_percent": 1.7}, {"method": "revPBE+D3", "program": "our DFT code", "values": {"formation energy": -2.507}, "volume_above_measured_percent": 1.6, "vCPU_hours": 0.056, "longest_run": "Our DFT code, revPBE+D3 single point (16 atoms, 245 k-points): 13 s on 4 vCPUs (AMD EPYC)"}, {"method": "rVV10", "program": "VASP 6.6.1", "values": {"formation energy": -2.651}, "volume_above_measured_percent": 3.8}, {"method": "vdW-DF-cx", "program": "VASP 6.6.1", "values": {"formation energy": -2.621}, "volume_above_measured_percent": 0.8}, {"method": "vdW-DF2", "program": "VASP 6.6.1", "values": {"formation energy": -2.686}, "volume_above_measured_percent": 7.5}, {"method": "vdW-DF3-opt2", "program": "VASP 6.6.1", "values": {"formation energy": -2.686}, "volume_above_measured_percent": 1.2}], "meta-GGAs": [{"method": "LAK", "program": "VASP 6.6.1", "values": {"formation energy": -2.77}, "volume_above_measured_percent": 2.2}, {"method": "MS2", "program": "VASP 6.6.1", "values": {"formation energy": -2.589}, "volume_above_measured_percent": 0.8}, {"method": "r²SCAN", "program": "our DFT code", "values": {"formation energy": -2.752, "cohesive energy": 5.78}, "volume_above_measured_percent": 0.7, "vCPU_hours": 0.16, "longest_run": "Our DFT code, r²SCAN single point (16 atoms, 48 k-points, spin-polarised): 13 s on 4 vCPUs (AMD EPYC)"}, {"method": "r²SCAN", "program": "VASP 6.6.1", "values": {"formation energy": -2.751, "cohesive energy": 5.75}, "volume_above_measured_percent": 0.7}, {"method": "r²SCAN+D3", "program": "our DFT code", "values": {"formation energy": -2.802}, "volume_above_measured_percent": -0.3, "vCPU_hours": 0.24, "longest_run": "Our DFT code, r²SCAN+D3 single point (16 atoms, 245 k-points): 30 s on 16 vCPUs (Intel Xeon)"}, {"method": "r²SCAN+D4", "program": "our DFT code", "values": {"formation energy": -2.798}, "volume_above_measured_percent": -0.1, "vCPU_hours": 0.13, "longest_run": "Our DFT code, r²SCAN+D4 single point (16 atoms, 48 k-points, spin-polarised): 10 s on 4 vCPUs (AMD EPYC)"}, {"method": "r²SCAN+rVV10", "program": "our DFT code", "values": {"formation energy": -2.814, "cohesive energy": 5.91}, "volume_above_measured_percent": -0.3, "vCPU_hours": 0.13, "longest_run": "Our DFT code, r²SCAN+rVV10 single point (16 atoms, 48 k-points, spin-polarised): 10 s on 4 vCPUs (AMD EPYC)"}, {"method": "SCAN", "program": "VASP 6.6.1", "values": {"formation energy": -2.749}, "volume_above_measured_percent": 0.1}, {"method": "r²SCAN+rVV10, corrected for spin–orbit coupling", "program": "our DFT code", "structure_from": "r²SCAN+rVV10", "spin_orbit_shift_from": {"formation energy": "r²SCAN+rVV10+SOC in our DFT code"}, "values": {"formation energy": -2.811}, "vCPU_hours": 0.058, "longest_run": "Our DFT code, r²SCAN+rVV10+SOC single point with band energies (16 atoms, 36 k-points, bands at 12 k-points): 13 s on 16 vCPUs (Intel Xeon)"}, {"method": "r²SCAN, corrected for spin–orbit coupling", "program": "our DFT code", "structure_from": "r²SCAN", "spin_orbit_shift_from": {"formation energy": "r²SCAN+SOC in our DFT code"}, "values": {"formation energy": -2.749}, "vCPU_hours": 0.04, "longest_run": "Our DFT code, r²SCAN+SOC single point with band energies (16 atoms, 36 k-points, bands at 11 k-points): 9 s on 16 vCPUs (AMD EPYC)"}], "hybrid functionals": [{"method": "B3LYP", "program": "our DFT code", "values": {"formation energy": -2.67}, "volume_above_measured_percent": 3.6, "vCPU_hours": 0.33, "longest_run": "Our DFT code, B3LYP relaxation (16 atoms, 18 k-points, 6 steps): 19 s on 16 vCPUs (AMD EPYC)"}, {"method": "HSE06", "program": "our DFT code", "values": {"formation energy": -2.59}, "volume_above_measured_percent": 1.1, "vCPU_hours": 0.41, "longest_run": "Our DFT code, HSE06 relaxation (16 atoms, 18 k-points, 5 steps): 21 s on 16 vCPUs (AMD EPYC)"}, {"method": "HSE06+D3", "program": "our DFT code", "values": {"formation energy": -2.695}, "volume_above_measured_percent": -1.6, "vCPU_hours": 0.32, "longest_run": "Our DFT code, HSE06 single point with band energies (16 atoms, 30 k-points, bands at 1 k-point): 19 s on 16 vCPUs (Intel Xeon)"}, {"method": "HSEsol", "program": "our DFT code", "values": {"formation energy": -2.682}, "volume_above_measured_percent": -1.4, "vCPU_hours": 0.69, "longest_run": "Our DFT code, HSEsol relaxation (16 atoms, 18 k-points, 5 steps): 64 s on 16 vCPUs (AMD EPYC)"}, {"method": "PBE0", "program": "our DFT code", "values": {"formation energy": -2.603}, "volume_above_measured_percent": 1.0, "vCPU_hours": 0.37, "longest_run": "Our DFT code, PBE0 relaxation (16 atoms, 18 k-points, 5 steps): 19 s on 16 vCPUs (AMD EPYC)"}, {"method": "r²SCAN0", "program": "our DFT code", "values": {"formation energy": -2.783}, "volume_above_measured_percent": -0.9, "vCPU_hours": 0.69, "longest_run": "Our DFT code, r²SCAN0 relaxation (16 atoms, 18 k-points, 6 steps): 77 s on 16 vCPUs (Intel Xeon)"}, {"method": "r²SCANh", "program": "our DFT code", "values": {"formation energy": -2.765}, "volume_above_measured_percent": 0.1, "vCPU_hours": 0.32, "longest_run": "Our DFT code, r²SCANh relaxation (16 atoms, 18 k-points, 5 steps): 26 s on 16 vCPUs (Intel Xeon)"}, {"method": "HSE06, corrected for spin–orbit coupling", "program": "our DFT code", "structure_from": "HSE06", "spin_orbit_shift_from": {"formation energy": "r²SCAN+SOC in our DFT code"}, "values": {"formation energy": -2.587}, "vCPU_hours": 0.33, "longest_run": "Our DFT code, HSE06+SOC single point with band energies (16 atoms, 3×3×3 k-mesh, bands at 1 k-point): 68 s on 16 vCPUs (AMD EPYC)"}]}, "without_a_value": [{"methods": ["AM05 in VASP"], "why": "It ran, and gave no value of this that we count. Its report says: Elemental O couldn't be calculated in AM05, so there is no formation energy."}, {"methods": ["revTPSS in VASP"], "why": "Our set-up doesn't run it."}, {"methods": ["OFR2 in VASP"], "why": "Our set-up doesn't run it."}]}